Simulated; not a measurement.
{"formula": "AgZn2AlS4", "space_group": "I-42m", "property": "point defect", "of": {"defect": "N on S's site"}, "method": {"name": "r²SCAN supercell at one k-point, searched from several starting structures in PBEsol, corrected for its size, and set against HSE06's band edges", "program": "VASP 6.6.1, with our DFT code for the band edges and the permittivity, and pydefect 0.10.1 for the correction", "known_error": "Twenty-four acceptors' levels were 0.26 eV from measured ones on average, and mostly too deep, and localised holes were up to 0.8 eV too deep; formation energies were 0.5 eV off for Schottky and Frenkel pairs, nearly all in halides, and a like calculation of neutral oxygen vacancies was 0.8 eV off."}, "notes": ["Charges from +1 to −1 were calculated, in a supercell of 48 atoms whose images lie 10.2 Å apart. There, at one mean-value k-point, away from Γ, VASP relaxed eight defect structures with PBEsol, and then, with r²SCAN, the best at each charge that the defect held. A relaxation stops, often at its first step in the second functional, once it is predicted to gain under 4 meV more in the first or 8 meV in the second, and that gain is counted. One that runs out of steps may have up to 50 meV left. The size correction (after Kumagai and Oba) uses a static permittivity of 8.1 to 8.3 by axis.", "N₂ is taken as no richer than at 1000 K and 1 bar, and all else is at 0 K.", "The remaining notes are on the crystal's structure and ground state.", "r²SCAN puts Cu's and Ag's filled d levels too high, so such a compound's gap is typically 0.6 to 1.1 eV too narrow, and can close."], "caution": "Some of these results are doubtful; see the notes after them.", "values": {"host_band_gap_eV": 3.09, "stable_charges": [0, -1], "further_charges_may_be_stable": true, "transition_levels": [{"charges": "0/-1", "above_valence_band_eV": 0.85, "below_conduction_band_eV": 2.24, "kind": "hole localised at the defect"}], "formation_energy_with_fermi_level_at_valence_band_top_eV": {"+1": 3.22, "0": 3.15, "-1": 4.0}, "formation_energy_with_fermi_level_in_mid_gap_eV": 2.46, "growth_for_these_energies": {"favours_the_defect": "most", "chemical_potentials_from_elements_at_0_K_eV": {"N": -1.03, "S": -0.71}, "in_equilibrium_with": ["the phases into which the crystal would decompose, in its place", "elemental Ag", "N₂ gas at 1000 K and 1 bar", "solid ZnS from the Materials Project", "solid AlN from the Materials Project"]}, "unpaired_electrons": {"0": 1, "-1": 0}, "capture_of_a_carrier": {"charge_before": 0, "captures": "electron", "zero_phonon_line_eV": 2.24, "relaxation_energy_eV": 0.31, "mean_phonon_energy_meV": 42, "huang_rhys_factor": 7.4, "classical_barrier_to_nonradiative_capture_eV": 3.01, "emission_peak_if_radiative_eV": 1.93, "emission_width_at_300_K_eV": 0.33}}, "structure": {"cell": {"a": 5.538, "c": 10.63}, "sites": [["Ag", "2a", 0, 0, 0], ["Zn", "4d", 0, 0.5, 0.25], ["Al", "2b", 0, 0, 0.5], ["S", "8i", 0.2292, 0.2292, 0.3711]], "relaxed_in": "r²SCAN", "starting_structure": "a calculated one from the Alexandria database"}, "ground_state": {"method": "r²SCAN", "program": "our DFT code", "energy_above_hull_meV_per_atom": 13, "magnetic_order": "none"}, "notes_on_the_results": {"notes": ["Aligned by the mean electrostatic potential, HSE06's valence-band top lies 0.51 eV below r²SCAN's, and its conduction-band bottom 0.16 eV above r²SCAN's, whose gap is 2.42 eV with the supercell's settings. Unless it is said below, a deep level stays put while those edges move, so its depth changes by that edge's shift.", "At the level (0/−1) the hole is localised on and around one Ag (one with 1 N and 3 S neighbours). Its energy is taken from the orbital that it empties, in the distorted cell with that orbital filled, since r²SCAN would spread it out, and moves with the valence-band top from r²SCAN to HSE06. It isn't known whether the defect can turn positive, since no starting structure put a second hole into the first one's distortion.", "At a charge of −1, it has 1 Al at 1.81 Å, 2 Zn at 1.95 Å and 1 Ag at 2.25 Å, where S had 1 Al at 2.26 Å, 2 Zn at 2.35 Å and 1 Ag at 2.52 Å. At a charge of 0 the defect has the localised hole. 39% of its orbital is on one Ag, with 27% on one N nearby. The Ag's bond to N, of 2.25 Å, shortens by 0.04 Å, and its 3 bonds to S, of 2.59 to 2.69 Å, change by between −0.13 and +0.05 Å. The Ag moves 0.22 Å relative to those neighbours.", "At a charge of +1 it or the atoms near it can rearrange, but the best such structure that was found misses being stable by 0.07 eV where it comes nearest: it has 1 S at 1.83 Å, 1 Al at 1.90 Å and 2 Zn at 2.10 Å, where S had 1 Al at 2.26 Å, 2 Zn at 2.35 Å and 1 Ag at 2.52 Å (of which 1 Ag is now 3.91 Å away), and lies 1.0 Å off the site, and one S atom has moved 0.9 Å towards the defect's site.", "These energies put the crystal 13 meV per atom above its competing phases of other formulas, which is within the functional's error, so it is taken as level with them, which narrows the chemical potentials' range or fixes them.", "At a charge of 0 the defect can capture an electron from the conduction-band bottom, which frees 2.24 eV. The atoms then move, by 3.0 amu^½ Å in mass-weighted distance, and give 0.31 eV to phonons, so the emission peaks at 1.93 eV. Of that relaxation, 0.13 eV is the correction for the cell's size, mostly for the ions' polarisation beyond it. The motion and its forces are only those within the cell. By the forces that set off that motion, the phonons' mean energy is 42 meV, and so the Huang–Rhys factor is 7.4. That makes the band 0.27 eV wide at half its height in the cold, and 0.33 eV at 300 K. The two states' parabolas cross 3.0 eV up, which is the classical barrier to capture without light. Any error in HSE06's gap passes into these energies. Stiff modes rule the phonons' mean energy, so the Huang–Rhys factor is a lower bound. In our tests in GaN, this method's emission peaks were 0.15 to 0.9 eV too low.", "Only the nearest neighbours are listed, so longer bonds may be left out. HSE06 often makes so wide a gap too narrow, by a few tenths of an eV or, in the widest, by over 2 eV, so levels may lie further from one edge or both than is given, and one just inside the true gap may be missed. The edges' error also passes into the formation energies of charged states, and of those with a shallow or localised carrier."]}, "run_times": {"this_property": ["Our DFT code, r²SCAN single point (8 atoms, 75 k-points): 6 s on 4 vCPUs (AMD EPYC).", "Our DFT code, HSE06 single point with band energies (8 atoms, 75 k-points, bands at 3 k-points): 30 s on 16 vCPUs (AMD EPYC).", "Our DFT code, r²SCAN single point with band energies (8 atoms, 147 k-points, bands at 4 k-points): 8 s on 4 vCPUs (AMD EPYC).", "Our DFT code, r²SCAN DFPT Γ-point phonons, permittivity and Born charges with their ground state (8 atoms, 5×5×5 k-mesh, further k-points of its own for the field's response): 22 s on 16 vCPUs (AMD EPYC).", "pydefect, finite-size charge corrections, 12 runs: 2 to 5 s each on 4 vCPUs (AMD EPYC), summing to 43 s.", "Its runs, timed or not, include those on the perfect crystal, and any on an element, but not those behind its hull of competing phases."]}}